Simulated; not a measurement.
{"formula": "Sc4CuZn", "space_group": "P4/mmm", "property": "optical response and colour of a metal", "method": {"name": "r²SCAN", "program": "dft", "known_error": "In our tests on 21 metals, its reflectance near 633 nm missed the measured one by 4 percentage points in the median, but by 19 to 28 in copper, TiN and AuAl₂, and in an earlier test by 38 in VN."}, "notes": ["The spectrum is that of independent particles, without local fields or spin–orbit coupling. The free electrons' damping isn't calculated, but taken as 0.1 eV. The transitions between bands are smeared by 0.1 eV, and their lifetimes, which would smooth peaks and dips, are left out.", "A reflectance is a flat surface's at normal incidence, and the colour is that of its mirror reflection in daylight. They and ε are means over polarisations. The film is free-standing and has that mean ε, and the sunlight is AM1.5G. The sphere is far smaller than the wavelength, and a value for a range is a mean over photon energy. The dip is the lowest clear local minimum from 390 to 750 nm, and its place is only rough.", "These are the figures of the magnetic order that is given, and can change much with that order. The plasma energy and colour can be far off if the moments are false.", "The lowest plasmon is taken as the first energy at which ε₁ rises through zero with an ε₂ under 2, or under 5 if that zero is sharp. The strongest peak of energy loss can lie far higher. Over 8 eV ε₁ often grazes zero, so the plasmon can be many eV wide, and another zero could have counted. Its energy hasn't been tested against measurement.", "The remaining notes are on the crystal's structure and ground state.", "r²SCAN can give a metal moments that are too large, or that the real one lacks, and can choose the wrong order."], "caution": "The crystal's structure or ground state is in some doubt; see the notes after the results.", "values": {"unscreened_plasma_energy_of_free_electrons_eV": 3.17, "least_unscreened_plasma_energy_over_polarisations_eV": 2.58, "polarisation_of_plasmon_and_onset": "across c", "lowest_plasmon_eV": 13.17, "interband_onset_eV": null, "reflectance_percent": {"450 nm": 44, "550 nm": 52, "633 nm": 49, "650 nm": 48}, "permittivity_at_633_nm": {"ε1": -0.21, "ε2": 14}, "dip_in_reflectance": {"wavelength_nm": 650, "reflectance_percent": 48}, "interband_ε2": {"0.5 eV": 57, "0.75 eV": 39, "1 eV": 31, "1.25 eV": 22, "1.5 eV": 18, "2 eV": 15, "3 eV": 8.9, "5 eV": 5.4}, "plasmonic_quality_−ε1/ε2_at_633_nm": 0.01, "colour_CIELAB": {"L*": 76, "a*": -3, "b*": 7, "C*": 7}, "sunlight_absorbed_by_an_opaque_piece_percent": 44, "daylight_through_a_10_nm_film_percent": 33, "width_of_hyperbolic_range_eV": 0.0, "absorption_of_a_small_sphere_in_water_um2_per_um3": {"400 to 700 nm": 23, "700 to 1350 nm": 7.3}, "mean_interband_ε2_from_800_to_2500_nm": 31}, "structure": {"cell": {"a": 3.271, "c": 11.327}, "sites": [["Sc", "2g", 0, 0, 0.3471], ["Sc", "2h", 0.5, 0.5, 0.1411], ["Cu", "1a", 0, 0, 0], ["Zn", "1d", 0.5, 0.5, 0.5]], "relaxed_in": "r²SCAN", "starting_structure": "a calculated one from the Alexandria database"}, "ground_state": {"method": "r²SCAN", "program": "dft", "energy_above_hull_meV_per_atom": 59, "magnetic_order": "ferromagnetic", "kind_of_order_is_decided_in_this_method": false}, "notes_on_the_results": {"notes": ["The free electrons' plasma energy is 3.17 eV (3.4 across c and 2.6 along c). The plasmon is given for light polarised across c, where the crystal conducts best. That polarisation's ε₁ first rises through zero at 1.86 eV, but with an ε₂ of 12 that is too damped to count as a plasmon. The lowest zero that is sharp, or has little loss, is the plasmon at 13.17 eV.", "Up to 8 eV, the mean ε₂ of the transitions between bands has a local peak of 8.0 at 5.8 eV. For light polarised across c, the ε₂ of the transitions between bands is already over 1 at 0.3 eV, the lowest energy that is looked at, so no onset is given. A clear window, in which it stays under 1 just above the plasmon, is looked for only where the plasmon lies under 5 eV.", "At 633 nm, by axis, ε is 1.3 + 14i across c and −3.3 + 15i along c. Depending on the polarisation, it reflects 46% across c and 53% along c, a contrast of 7 points.", "Between 0.5 and 5 eV, a small sphere of it in water absorbs with its most prominent peak at 4.84 eV, where its cross-section for each volume is 75 μm² per μm³ and ε is −1.1 + 5.6i for the polarisation that absorbs most. The sphere's plasmon needs ε₁ near −3.5 and a small ε₂.", "From 3.86 eV to 4.41 eV, ε₁ is negative for one polarisation and positive for another, and that is the widest of several such stretches. But to count as hyperbolic it has to be larger in size than ε₂ in both, and no such range is 0.05 eV wide. Within that stretch it comes nearest at 3.93 eV, where ε is −0.65 + 9.2i across c and 0.49 + 7.2i along c.", "The remaining notes are on the crystal's structure and ground state.", "The magnetic order is undecided, since the lowest states are too close to rank with confidence."]}, "run_times": {"this_property": ["r²SCAN single point with independent-particle optics (6 atoms, 1,024 k-points, 96 bands, k·p interpolation between the k-points, spin-polarised): 2.6 min on 4 vCPUs (AMD EPYC)."]}}